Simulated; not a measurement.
{"title": "Co-reactant's ligand exchange, on α-cristobalite SiO₂(101) with 4.9 single silanols per nm²: first FeCp₂ binds at O–H and loses Cp as CpH; and in this step N₂H₄ replaces the grafted group's Cp with NHNH₂, releasing CpH", "sort": "co-reactant's ligand exchange", "process": "Steps of this sort occur in a co-reactant's half-cycle of atomic layer deposition. These molecules and this surface are one of many combinations that were calculated for comparison, and need not be a working process.", "equation": "O–Fe(C₅H₅)* + N₂H₄ → O–Fe(NHNH₂)* + CpH", "notation": "A star marks what is bound to the surface. The atoms before a grafted atom count the surface's hydrogens that its ligands have taken, and it may be bonded to more. Cp is cyclopentadienyl.", "surface": "α-cristobalite SiO₂(101) with 4.9 single silanols per nm², carrying the product of O–H* + FeCp₂ → O–Fe(C₅H₅)* + CpH. Its Fe atom is bonded to one O and one OH of the face's own", "molecules": ["FeCp₂, bis(cyclopentadienyl)iron", "N₂H₄, hydrazine", "CpH, cyclopentadiene"], "series": [{"series": "on α-cristobalite SiO₂(101) with 4.9 single silanols per nm²: first M(C₅H₅)₂ binds at O–H and loses Cp as CpH; and in this step N₂H₄ replaces the grafted group's Cp with NHNH₂, releasing CpH", "what_changes": "the central atom M", "here": "Fe"}, {"series": "on α-cristobalite SiO₂(101) with 4.9 single silanols per nm²: first FeL₂ binds at O–H and loses L as HL; and in this step N₂H₄ replaces the grafted group's L with NHNH₂, releasing HL", "what_changes": "the ligand L", "here": "Cp"}, {"series": "on α-cristobalite SiO₂(101) with 4.9 single silanols per nm²: first FeCp₂ binds at O–H and loses Cp as CpH; and in this step HY replaces the grafted group's Cp with Y, releasing CpH", "what_changes": "the molecule HY", "here": "N₂H₄"}], "method": {"slab": "The slab was cut from the bulk crystal, with two sheets of tetrahedra. Its lowest layers are held at the bulk's places, and their cut bonds are capped with H. Its top was annealed with the learned potential PET-MAD-S 1.6, and r²SCAN+rVV10 then chose among several forms. The cell has r²SCAN+rVV10's own lattice constants. For this record DFT relaxed all but the 40 held atoms of the slab's 122 (FeSi₃₂C₅H₂₀O₆₄), in a periodic cell of 12.86 by 12.86 Å at 99° (1.63 nm²) that is 25 Å high.", "dft": "Plane-wave PAW DFT in our DFT code, with a cutoff of 540 eV (around which the plane waves fade out), the Γ point alone, Gaussian smearing of 0.01 eV and a dipole correction. Each gas is one molecule in a box, at the same cutoff. Structures were converged on r²SCAN+rVV10's own forces, to 0.03 eV/Å unless a doubt says otherwise, by our optimiser, in which a learned potential only chooses the next point. Each energy is then a single point with a search for lower electronic states, magnetic ones included. The values in HSE06-D3(BJ), rev-vdW-DF2, RPBE and ωB97M-V are such single points on r²SCAN+rVV10's structures, and not those methods' own minima or saddles. RPBE has no dispersion term, so can put a state that dispersion binds, as it does a large adsorbed molecule, far too high.", "search": "Paths were searched with the potential PET-MAD (PET-MAD-S 1.6, learned from r²SCAN without spin), with D3(BJ) added. From 5 choices of reacting atoms it relaxed 198 poses with the bonds half made, tried to climb from 32 of them to saddles, and drove the bonds from 20 other starts, and found 26 paths, repeats included. The choices were of these sorts: at the grafted Fe, with the molecule's hydrogen going straight to the C₅H₅; at the grafted Fe, with the molecule's proton passed on by an OH bonded to one Si; at the grafted Fe, with the molecule's proton passed on by an OH bonded to one Fe and one Si. A second learned potential made 153 further searches for saddles and relaxed 200 poses of the adsorbed gas. The path that is given began as the second potential's proposal. 6 of the lowest paths were then tried in DFT. The record gives one that runs downhill from the gas if there is one, and otherwise the lowest, preferring those without side reactions. Each saddle has a negative curvature in DFT, and was followed down on both sides. A lower path, or another reaction altogether, may exist. Any barrier between the gas and the path's start wasn't searched for in DFT.", "zero_point_terms": "They are harmonic, from the vibrations of 17 atoms at and around the reacting bonds, with all the others held. Each is for r²SCAN+rVV10's own states, and needn't suit a method whose value is between others."}, "known_errors": ["This sort of step missed our check against measurements. Against 4 measured apparent activation energies, of silanes with silica's OH and of water with Al–CH₃, with zero-point terms added, r²SCAN+rVV10 was off by 0.27 eV on average (31% of their mean size), and too low in 2. On the same structures the error was 0.26 eV (30%) in HSE06-D3(BJ), 0.28 eV (33%) in rev-vdW-DF2, 0.48 eV (56%) in RPBE. Of 5 differences over 0.3 eV between those cases, r²SCAN+rVV10 had the right sign in 3, and was off by 0.45 eV (55%) on average. One reference was measured in supercritical CO₂, and one is our slope through two measured rates. No barrier of a metal precursor, or on a nitride, was checked. As a rough test of energies, one molecule's ligand exchanges in r²SCAN+rVV10 released this share of a whole cycle's measured heat, which includes the film's condensation: 72% for Al₂O₃.", "In 97 random steps of this kind, searched with one potential, a second search with twice the tries found a path more than 0.1 eV lower, or one with no barrier, in 16, where barriers averaged 0.9 eV. Three slower ones hadn't ended, and neither search can find a mechanism that wasn't among its routes.", "On our structures, mostly of non-metals, VASP's single points repeated 133 of r²SCAN+rVV10's barriers to 0.008 eV on average (1% of their mean size), and 159 reaction energies to 0.012 eV (1%). A finer k-mesh moved such values by under 0.01 eV on average (under 1%), and by 0.17 eV at most.", "Energies are electronic ones, extrapolated to no smearing, with no zero-point, thermal or entropy terms and no spin–orbit coupling. They hold for this slab and coverage, and the slab's size wasn't varied for this case."], "doubts": ["Some of these results are doubtful; see the notes after them."], "reacting_bonds": {"site_and_mechanism": "at the grafted Fe, with the molecule's hydrogen going straight to the C₅H₅", "bonds_to_form": ["H125–C113", "Fe112–N123"], "bonds_to_break": ["N123–H125"], "bonds_free_to_break_or_stay": ["Fe112–C113", "Fe112–C114", "Fe112–C115", "Fe112–C116", "Fe112–C117"]}, "outcome": "One saddle was found on the path. The path's largest rise is from the path's start to the products apart.", "values": [{"quantity": "barrier", "definition": "The energy of the saddle less that of the path's start.", "eV": {"r²SCAN+rVV10": 1.44, "HSE06-D3(BJ)": 1.51, "rev-vdW-DF2": 1.32, "RPBE": 1.44, "ωB97M-V": 1.72}, "agreement": "The slab's 4 methods with dispersion span 0.40 eV, or 28% of r²SCAN+rVV10's value.", "zero_point_term_to_add_eV": {"r²SCAN+rVV10": -0.17}}, {"quantity": "saddle's energy from the gas", "definition": "The energy of the saddle less that of the reactants apart. It's negative where the saddle lies below the gas's level.", "eV": {"r²SCAN+rVV10": 0.34, "HSE06-D3(BJ)": 0.4, "rev-vdW-DF2": 0.26, "RPBE": 0.79, "ωB97M-V": 0.7}, "agreement": "The slab's 4 methods with dispersion agree on the sign, and span 0.44 eV, or 129% of r²SCAN+rVV10's value. RPBE, without dispersion, has the same sign as r²SCAN+rVV10.", "zero_point_term_to_add_eV": {"r²SCAN+rVV10": -0.07}}, {"quantity": "reverse barrier", "definition": "The energy of the saddle less that of the path's end.", "eV": {"r²SCAN+rVV10": 0.68, "HSE06-D3(BJ)": 0.48, "rev-vdW-DF2": 0.77, "RPBE": 0.84, "ωB97M-V": 0.46}, "agreement": "The slab's 4 methods with dispersion span 0.31 eV, or 46% of r²SCAN+rVV10's value.", "zero_point_term_to_add_eV": {"r²SCAN+rVV10": -0.11}}, {"quantity": "largest rise", "definition": "Each method's own largest rise from one state to a later one, between the reactants and the products, among the states that it calculated. In r²SCAN+rVV10 it's from the path's start to the products apart.", "eV": {"r²SCAN+rVV10": 1.84, "HSE06-D3(BJ)": 1.81, "rev-vdW-DF2": 1.66, "RPBE": 1.44, "ωB97M-V": 1.79}, "agreement": "The slab's 4 methods with dispersion span 0.18 eV, or 10% of r²SCAN+rVV10's value.", "zero_point_term_to_add_eV": {"r²SCAN+rVV10": -0.11}}, {"quantity": "adsorption energy", "definition": "The energy of the path's start less that of the reactants apart. It's negative where the gas binds, before it reacts. Only places near the reacting sites were searched.", "eV": {"r²SCAN+rVV10": -1.1, "HSE06-D3(BJ)": -1.11, "rev-vdW-DF2": -1.06, "RPBE": -0.66, "ωB97M-V": -1.02}, "agreement": "The slab's 4 methods with dispersion agree on the sign, and span 0.09 eV, or 8% of r²SCAN+rVV10's value. RPBE, without dispersion, has the same sign as r²SCAN+rVV10.", "zero_point_term_to_add_eV": {"r²SCAN+rVV10": 0.1}}, {"quantity": "reaction energy", "definition": "The energy of the products apart less that of the reactants apart. It's negative where the step releases energy. The surface after was relaxed from this path's end, and may not be in its lowest form.", "eV": {"r²SCAN+rVV10": 0.75, "HSE06-D3(BJ)": 0.71, "rev-vdW-DF2": 0.59, "RPBE": 0.51, "ωB97M-V": 0.77}, "agreement": "The slab's 4 methods with dispersion agree on the sign, and span 0.18 eV, or 24% of r²SCAN+rVV10's value. RPBE, without dispersion, has the same sign as r²SCAN+rVV10.", "zero_point_term_to_add_eV": {"r²SCAN+rVV10": -0.01}}, {"quantity": "reaction energy to the lowest product found", "definition": "The same equation's energy, to the lowest product of a separate search over sites and conformers, which a learned potential proposed and DFT relaxed. No path to that product was calculated. This case's series take this value. Its route or site, before it relaxed: at the grafted Fe, with the molecule's proton passed on by an OH bonded to one Si. In it O105 is bonded to H125 and Si82; Fe112 is bonded to O98, N123, N124 and O104; N123 is bonded to H126, N124 and Fe112; H125 is bonded to O105.", "eV": {"r²SCAN+rVV10": 0.6, "HSE06-D3(BJ)": 0.55, "rev-vdW-DF2": 0.53, "RPBE": 0.49, "ωB97M-V": 0.56}, "agreement": "The slab's 4 methods with dispersion agree on the sign, and span 0.07 eV, or 12% of r²SCAN+rVV10's value. RPBE, without dispersion, has the same sign as r²SCAN+rVV10."}, {"quantity": "reaction energy before anything leaves", "definition": "The energy of the path's end less that of the reactants apart.", "eV": {"r²SCAN+rVV10": -0.34, "HSE06-D3(BJ)": -0.07, "rev-vdW-DF2": -0.51, "RPBE": -0.06, "ωB97M-V": 0.23}, "agreement": "The slab's 4 methods with dispersion disagree on the sign, and span 0.74 eV, or 218% of r²SCAN+rVV10's value. RPBE, without dispersion, has the same sign as r²SCAN+rVV10.", "zero_point_term_to_add_eV": {"r²SCAN+rVV10": 0.04}}, {"quantity": "desorption energy of what leaves", "definition": "The energy of the products apart less that of the path's end. It includes the surface's relaxation afterwards, and no barrier to it was searched for.", "eV": {"r²SCAN+rVV10": 1.09, "HSE06-D3(BJ)": 0.78, "rev-vdW-DF2": 1.1, "RPBE": 0.56, "ωB97M-V": 0.54}, "agreement": "The slab's 4 methods with dispersion agree on the sign, and span 0.56 eV, or 51% of r²SCAN+rVV10's value. RPBE, without dispersion, has the same sign as r²SCAN+rVV10.", "zero_point_term_to_add_eV": {"r²SCAN+rVV10": -0.05}}], "rate_constants": {"about": "log₁₀ of rates in s⁻¹ over one saddle at one site, by harmonic transition-state theory. Each takes its method's energies, and r²SCAN+rVV10's quantum vibrations of the atoms that the zero-point terms cover, with those under 50 cm⁻¹ raised to that. The spread is that of the methods with dispersion. It isn't the whole error, since tunnelling, other paths, anharmonic motion and the other atoms' entropy are left out. None is given where a barrier is too low for the theory, or from a molecule that the method binds by under 3kT. They haven't been checked against measurements, and aren't rates of growth or etching.", "tables": [{"of": "From the gas over the saddle. It's for a free site and an ideal gas at 1 Torr, and holds while adsorbed molecules mostly desorb again. None is given where they would mostly fill the site. The products lie above this saddle, so the whole step can be far slower.", "rates": [{"celsius": 200, "log10_per_second": {"r²SCAN+rVV10": -2.2, "HSE06-D3(BJ)": -2.8, "rev-vdW-DF2": -1.3, "RPBE": -6.9, "ωB97M-V": -6.0}, "spread_in_decades": 4.7}, {"celsius": 300, "log10_per_second": {"r²SCAN+rVV10": -1.7, "HSE06-D3(BJ)": -2.2, "rev-vdW-DF2": -0.9, "RPBE": -5.6, "ωB97M-V": -4.8}, "spread_in_decades": 3.9}, {"celsius": 400, "log10_per_second": {"r²SCAN+rVV10": -1.3, "HSE06-D3(BJ)": -1.7, "rev-vdW-DF2": -0.6, "RPBE": -4.6, "ωB97M-V": -3.9}, "spread_in_decades": 3.3}]}, {"of": "From the path's start over the saddle. The molecule can desorb instead, so this doesn't rank gases by how readily they react. The products lie above this saddle, so the whole step can be far slower.", "rates": [{"celsius": 100, "log10_per_second": {"r²SCAN+rVV10": -5.0, "HSE06-D3(BJ)": -5.9, "rev-vdW-DF2": -3.4, "RPBE": -5.0, "ωB97M-V": -8.8}, "spread_in_decades": 5.4}, {"celsius": 200, "log10_per_second": {"r²SCAN+rVV10": -1.3, "HSE06-D3(BJ)": -2.1, "rev-vdW-DF2": -0.1, "RPBE": -1.3, "ωB97M-V": -4.3}, "spread_in_decades": 4.2}, {"celsius": 300, "log10_per_second": {"r²SCAN+rVV10": 1.1, "HSE06-D3(BJ)": 0.4, "rev-vdW-DF2": 2.1, "RPBE": 1.1, "ωB97M-V": -1.4}, "spread_in_decades": 3.5}, {"celsius": 400, "log10_per_second": {"r²SCAN+rVV10": 2.7, "HSE06-D3(BJ)": 2.2, "rev-vdW-DF2": 3.6, "RPBE": 2.7, "ωB97M-V": 0.6}, "spread_in_decades": 3.0}]}, {"of": "Backwards from the path's end over the saddle. The molecule can desorb instead, so this doesn't rank gases by how readily they react.", "rates": [{"celsius": 100, "log10_per_second": {"r²SCAN+rVV10": 4.9, "HSE06-D3(BJ)": 7.7, "rev-vdW-DF2": 3.7, "RPBE": 2.7, "ωB97M-V": 7.8}, "spread_in_decades": 4.1}, {"celsius": 200, "log10_per_second": {"r²SCAN+rVV10": 6.5, "HSE06-D3(BJ)": 8.8, "rev-vdW-DF2": 5.6, "RPBE": 4.8, "ωB97M-V": 8.9}, "spread_in_decades": 3.3}, {"celsius": 300, "log10_per_second": {"r²SCAN+rVV10": 7.6, "HSE06-D3(BJ)": 9.5, "rev-vdW-DF2": 6.9, "RPBE": 6.2, "ωB97M-V": 9.6}, "spread_in_decades": 2.7}, {"celsius": 400, "log10_per_second": {"r²SCAN+rVV10": 8.4, "HSE06-D3(BJ)": 10.0, "rev-vdW-DF2": 7.8, "RPBE": 7.2, "ωB97M-V": 10.1}, "spread_in_decades": 2.3}]}]}, "notes": ["HSE06-D3(BJ)'s values are less sure, since the program warned of the surface before the step and the path's start (dispersion reference change)."], "states": {"about": "All of these are r²SCAN+rVV10's, unless a key names another method. An atom's number is its place in the cell, and a bonded neighbour is any atom within about 1.3 times the sum of the covalent radii, which at a saddle can be a mere contact. Energies count from the surface before the step, with any arriving gas far away. An imaginary wavenumber is from DFT's curvature along a direction that the optimiser's model gave, so its size is a lower limit. Stiff vibrations are the harmonic ones above 1300 cm⁻¹, of the atoms around the reacting bonds alone. Atoms' moments are Hirshfeld's. A slab's gap and edges are those of the whole thin slab at its k-points, surface states and underside included, so they aren't the material's own. Where a molecule has no bound empty level, its LUMO is a state of its box. The dipole is the whole cell's, and is positive where its positive end is on top.", "in_order": [{"state": "the surface before the step", "is": "a minimum", "lengths_Å": {"Fe112–C113": 2.2, "Fe112–C114": 2.25, "Fe112–C115": 2.34, "Fe112–C116": 2.35, "Fe112–C117": 2.25}, "bonded_neighbours_Å": {"Fe112": "O98 1.84, O104 2.25, C113 2.20, C114 2.25, C117 2.25, C115 2.34, C116 2.35", "C113": "H118 1.08, C114 1.42, C117 1.43, Fe112 2.20", "C114": "H119 1.08, C115 1.42, C113 1.42, Fe112 2.25", "C115": "H120 1.08, C116 1.41, C114 1.42, Fe112 2.34", "C116": "H121 1.08, C115 1.41, C117 1.42, Fe112 2.35", "C117": "H122 1.08, C116 1.42, C113 1.43, Fe112 2.25"}, "bader_charges_e": {"Fe112": 1.25, "C113": -0.16, "C114": -0.15, "C115": -0.12, "C116": -0.12, "C117": -0.18}, "moments_muB": {"cell": 4.0, "Fe112": 3.48, "O98": 0.13}, "gap_eV": {"r²SCAN+rVV10": 1.81, "HSE06-D3(BJ)": 3.98}, "band_edges_from_the_vacuum_eV": {"r²SCAN+rVV10": {"highest_filled": -4.85, "lowest_empty": -3.04}, "HSE06-D3(BJ)": {"highest_filled": -5.85, "lowest_empty": -1.86}}, "dipole_e_Å": 0.03}, {"state": "the arriving gas", "is": "a molecule of N₂H₄", "lengths_Å": {"N123–H125": 1.02}, "stiff_vibrations_per_cm": [1304, 1337, 1673, 1687, 3441, 3454, 3547, 3553], "bonded_neighbours_Å": {"N123": "H126 1.01, H125 1.02, N124 1.43", "H125": "N123 1.02"}, "bader_charges_e": {"N123": -0.69, "H125": 0.33}, "homo_lumo_gap_eV": {"r²SCAN+rVV10": 5.77, "HSE06-D3(BJ)": 6.32}}, {"state": "the path's start", "is": "a minimum", "energy_eV": -1.1, "lengths_Å": {"H125–C113": 2.91, "Fe112–N123": 2.15, "N123–H125": 1.02, "Fe112–C113": 2.44, "Fe112–C114": 2.29, "Fe112–C115": 2.16, "Fe112–C116": 2.2, "Fe112–C117": 2.37}, "bonded_neighbours_Å": {"Fe112": "O98 1.90, N123 2.15, C115 2.16, C116 2.20, C114 2.29, C117 2.37", "C113": "H118 1.08, C117 1.41, C114 1.42", "C114": "H119 1.08, C113 1.42, C115 1.43, Fe112 2.29", "C115": "H120 1.08, C114 1.43, C116 1.43, Fe112 2.16", "C116": "H121 1.08, C117 1.42, C115 1.43, Fe112 2.20", "C117": "H122 1.08, C113 1.41, C116 1.42, Fe112 2.37", "N123": "H125 1.02, H126 1.02, N124 1.46, Fe112 2.15", "H125": "N123 1.02"}, "bader_charges_e": {"Fe112": 1.22, "C113": -0.12, "C114": -0.16, "C115": -0.18, "C116": -0.16, "C117": -0.14, "N123": -0.77, "H125": 0.39, "sum over the atoms from the gas": 0.13}, "moments_muB": {"cell": 4.0, "Fe112": 3.47, "O98": 0.13}, "gap_eV": {"r²SCAN+rVV10": 1.74, "HSE06-D3(BJ)": 3.69}, "dipole_e_Å": 0.45, "other_bonds_since_the_reactants": "O104–Fe112 parted"}, {"state": "the saddle", "is": "a saddle", "energy_eV": 0.34, "lengths_Å": {"H125–C113": 1.26, "Fe112–N123": 1.97, "N123–H125": 1.55, "Fe112–C113": 2.81, "Fe112–C114": 2.48, "Fe112–C115": 2.18, "Fe112–C116": 2.39, "Fe112–C117": 2.81}, "angles_deg": {"N123–H125–C113": 151, "Fe112–C113–H125": 56, "H125–N123–Fe112": 83, "C113–Fe112–N123": 67, "C114–Fe112–N123": 92, "C115–Fe112–N123": 121, "C116–Fe112–N123": 105, "C117–Fe112–N123": 76}, "imaginary_wavenumber_per_cm": 796, "bonded_neighbours_Å": {"Fe112": "O98 1.85, N123 1.97, C115 2.18, C116 2.39", "C113": "H118 1.09, H125 1.26, C117 1.46, C114 1.46", "C114": "H119 1.08, C115 1.39, C113 1.46", "C115": "H120 1.08, C114 1.39, C116 1.45, Fe112 2.18", "C116": "H121 1.08, C117 1.38, C115 1.45, Fe112 2.39", "C117": "H122 1.08, C116 1.38, C113 1.46", "N123": "H126 1.02, N124 1.44, Fe112 1.97", "H125": "C113 1.26"}, "bader_charges_e": {"Fe112": 1.26, "C113": -0.16, "C114": -0.11, "C115": -0.18, "C116": -0.12, "C117": -0.06, "N123": -0.84, "H125": 0.29}, "moments_muB": {"cell": 4.0, "Fe112": 3.5, "O98": 0.15}, "gap_eV": {"r²SCAN+rVV10": 1.72, "HSE06-D3(BJ)": 3.69}, "dipole_e_Å": 0.68, "other_bonds_since_the_reactants": "O104–Fe112 parted"}, {"state": "the path's end", "is": "a minimum", "energy_eV": -0.34, "lengths_Å": {"H125–C113": 1.09, "Fe112–N123": 1.86, "N123–H125": 3.53, "Fe112–C113": 3.0, "Fe112–C114": 2.11, "Fe112–C115": 2.11, "Fe112–C116": 2.86, "Fe112–C117": 3.26}, "bonded_neighbours_Å": {"Fe112": "N123 1.86, O98 1.87, C115 2.11, C114 2.11", "C113": "H125 1.09, H118 1.10, C117 1.50, C114 1.51", "C114": "H119 1.08, C115 1.41, C113 1.51, Fe112 2.11", "C115": "H120 1.08, C114 1.41, C116 1.46, Fe112 2.11", "C116": "H121 1.08, C117 1.35, C115 1.46", "C117": "H122 1.08, C116 1.35, C113 1.50", "N123": "H126 1.01, N124 1.43, Fe112 1.86", "H125": "C113 1.09"}, "bader_charges_e": {"Fe112": 1.31, "C113": 0.04, "C114": -0.18, "C115": -0.17, "C116": -0.04, "C117": -0.05, "N123": -0.84, "H125": 0.02}, "moments_muB": {"cell": 4.0, "Fe112": 3.47, "N123": 0.23, "O98": 0.15}, "gap_eV": {"r²SCAN+rVV10": 2.03, "HSE06-D3(BJ)": 3.35}, "dipole_e_Å": 0.71, "other_bonds_since_the_reactants": "O104–Fe112 parted"}, {"state": "the surface after the step", "is": "a minimum", "lengths_Å": {"Fe112–N123": 1.87}, "stiff_vibrations_per_cm": [1476, 1636, 3431, 3501, 3523], "bonded_neighbours_Å": {"Fe112": "O98 1.85, O105 2.26, N123 1.87", "N123": "H126 1.01, N124 1.45, Fe112 1.87"}, "bader_charges_e": {"Fe112": 1.29, "N123": -0.86}, "moments_muB": {"cell": 4.0, "Fe112": 3.54, "N123": 0.16, "O98": 0.11}, "gap_eV": {"r²SCAN+rVV10": 1.65, "HSE06-D3(BJ)": 3.52}, "band_edges_from_the_vacuum_eV": {"r²SCAN+rVV10": {"highest_filled": -4.44, "lowest_empty": -2.8}, "HSE06-D3(BJ)": {"highest_filled": -5.6, "lowest_empty": -2.09}}, "dipole_e_Å": 0.44, "other_bonds_since_the_reactants": "O105–Fe112 formed, and O104–Fe112 parted"}, {"state": "the leaving gas", "is": "a molecule of C₅H₆", "lengths_Å": {"H125–C113": 1.1}, "bonded_neighbours_Å": {"C113": "H125 1.10, H118 1.10, C114 1.50, C117 1.50", "C114": "H119 1.08, C115 1.35, C113 1.50", "C115": "H120 1.08, C114 1.35, C116 1.46", "C116": "H121 1.08, C117 1.35, C115 1.46", "C117": "H122 1.08, C116 1.35, C113 1.50", "H125": "C113 1.10"}, "bader_charges_e": {"C113": 0.02, "C114": -0.05, "C115": -0.04, "C116": -0.04, "C117": -0.05, "H125": 0.03}, "homo_lumo_gap_eV": {"r²SCAN+rVV10": 4.15, "HSE06-D3(BJ)": 5.0}}]}, "structures": {"about": "Positions in Å of the reacting groups and the atoms that hold them, with the vacuum along +z. The slab is periodic in its plane, so two bonded atoms may be printed a cell apart. The minima and saddles are r²SCAN+rVV10's.", "the path's start": "O98 1.44 11.15 13.92; Fe112 0.72 10.22 15.41; C113 0.21 9.54 17.69; C114 1.58 9.82 17.49; C115 2.06 8.92 16.49; C116 0.96 8.12 16.05; C117 -0.18 8.52 16.80; H118 -0.44 10.06 18.38; H119 2.17 10.54 18.04; H120 3.08 8.84 16.15; H121 1.01 7.32 15.33; H122 -1.17 8.11 16.69; N123 -1.06 11.43 15.44; N124 -0.75 12.85 15.27; H125 -1.60 11.34 16.29; H126 -1.71 11.19 14.69; H127 0.03 12.88 14.61; H128 -0.34 13.16 16.15", "the saddle": "O98 1.49 11.19 13.88; Fe112 0.17 10.99 15.16; C113 -1.13 10.06 17.47; C114 0.32 9.91 17.38; C115 0.62 9.16 16.24; C116 -0.63 8.78 15.61; C117 -1.67 9.26 16.38; H118 -1.63 10.12 18.43; H119 1.04 10.29 18.09; H120 1.60 8.85 15.91; H121 -0.73 8.21 14.70; H122 -2.72 9.16 16.13; N123 -1.28 12.18 15.75; N124 -1.12 13.61 15.73; H125 -1.32 11.20 16.96; H126 -2.18 11.97 15.31; H127 -0.19 13.86 15.42; H128 -1.24 13.97 16.68", "the path's end": "O98 1.49 11.20 13.89; Fe112 0.15 10.90 15.17; C113 0.23 9.10 17.57; C114 0.57 9.05 16.10; C115 -0.62 8.95 15.37; C116 -1.74 9.08 16.31; C117 -1.26 9.19 17.56; H118 0.56 8.17 18.05; H119 1.54 8.72 15.73; H120 -0.73 8.59 14.35; H121 -2.78 9.08 15.99; H122 -1.86 9.32 18.46; N123 -0.93 12.18 15.98; N124 -1.01 13.58 15.75; H125 0.72 9.91 18.12; H126 -1.79 11.89 16.44; H127 -0.15 13.88 15.29; H128 -1.04 14.07 16.64"}, "notes_on_the_results": {"doubts": ["Another proposed path, which might be lower, came to nothing in DFT. It reacted in another way first. "]}, "run_times": ["search for the lowest product with the learned potential PET-MAD and D3(BJ), 2 runs (128 to 133 atoms): 450 to 631 s each on 16 vCPUs (AMD EPYC, Intel Xeon).", "first guesses at the step's saddles with the learned potential PET-MAD and D3(BJ), 2 runs (128 to 133 atoms): 647 to 702 s each on 16 vCPUs (AMD EPYC).", "relaxations with a learned potential, and not DFT, 3 runs (117 to 128 atoms): 39 to 62 s each on one shared H100.", "checks of the proposed structures with the learned potential PET-MAD and D3(BJ), 3 runs (128 to 133 atoms): 83 to 3,248 s each on 8 vCPUs (AMD EPYC, Intel Xeon).", "r²SCAN+rVV10 relaxation in our DFT code, with the learned potential PET-MAD choosing the steps, 29 runs (112 to 128 atoms): 32 to 2,132 s each on 16 vCPUs (AMD EPYC, Intel Xeon).", "r²SCAN+rVV10 single point in our DFT code, with a search for lower electronic states, 32 runs (112 to 128 atoms): 43 to 1,296 s each on 16 vCPUs (AMD EPYC, AMD EPYC 9755, Intel Xeon, Intel Xeon 6975P-C).", "r²SCAN+rVV10 relaxation of a molecule in our DFT code, with the learned potential PET-MAD choosing the steps, 4 runs (6 to 21 atoms): 19 to 92 s each on 8 vCPUs (AMD EPYC, Intel Xeon).", "r²SCAN+rVV10 single point of a molecule in our DFT code, with a search for lower electronic states, 4 runs (6 to 21 atoms): 15 to 186 s each on 8 vCPUs (AMD EPYC, AMD EPYC 9755, Intel Xeon).", "search for the step's paths with the learned potential PET-MAD and D3(BJ) (128 atoms): 9,385 s on 16 vCPUs (AMD EPYC).", "searches for saddles and their ends with a learned potential, and not DFT, 3 runs (128 atoms): 53 to 718 s each on one shared H100.", "turning groups about their bonds, with no energies: 3 s on 4 vCPUs (AMD EPYC).", "r²SCAN+rVV10 search for saddles and their ends in our DFT code, with the learned potential PET-MAD choosing the steps (128 atoms): 4,541 s on 16 vCPUs (AMD EPYC).", "rev-vdW-DF2 single point in our DFT code, with a search for lower electronic states, 2 runs (117 to 122 atoms): 99 to 117 s each on 16 vCPUs (AMD EPYC).", "RPBE single point in our DFT code, with a search for lower electronic states, 2 runs (117 to 122 atoms): 68 to 75 s each on 16 vCPUs (AMD EPYC).", "HSE06-D3(BJ) single point in our DFT code, with a search for lower electronic states (117 atoms): 508 s on 16 vCPUs (Intel Xeon).", "ωB97M-V single point in our DFT code, with a search for lower electronic states (117 atoms): 1,929 s on 16 vCPUs (Intel Xeon).", "rev-vdW-DF2 single point of a molecule in our DFT code, with a search for lower electronic states, 2 runs (6 to 11 atoms): 17 to 26 s each on 8 vCPUs (AMD EPYC, AMD EPYC 9755).", "RPBE single point of a molecule in our DFT code, with a search for lower electronic states, 2 runs (6 to 11 atoms): 12 to 19 s each on 8 vCPUs (AMD EPYC, Intel Xeon).", "HSE06-D3(BJ) single point of a molecule in our DFT code, with a search for lower electronic states, 2 runs (6 to 11 atoms): 21 to 49 s each on 8 vCPUs (AMD EPYC, Intel Xeon).", "ωB97M-V single point of a molecule in our DFT code, with a search for lower electronic states, 2 runs (6 to 11 atoms): 62 to 64 s each on 8 vCPUs (AMD EPYC).", "HSE06-D3(BJ) single point in our DFT code, with a search for lower electronic states (122 atoms): 24 s on one H100.", "ωB97M-V single point in our DFT code, with a search for lower electronic states (122 atoms): 73 s on one H100.", "rev-vdW-DF2 single points on 4 structures in our DFT code, with a search for lower electronic states (128 atoms): 685 s on 16 vCPUs (Intel Xeon).", "RPBE single points on 4 structures in our DFT code, with a search for lower electronic states (128 atoms): 240 s on 16 vCPUs (AMD EPYC).", "HSE06-D3(BJ) single points on 4 structures in our DFT code, with a search for lower electronic states (128 atoms): 2,558 s on 16 vCPUs (Intel Xeon 6975P-C).", "a run of our DFT code that needed more memory (128 atoms): 14,404 s on 16 vCPUs (Intel Xeon).", "ωB97M-V single points on 4 structures in our DFT code, with a search for lower electronic states (128 atoms): 262 s on one H100.", "r²SCAN+rVV10 force constants by finite differences in our DFT code, 5 runs (117 to 128 atoms): 1,120 to 5,187 s each on 16 vCPUs (AMD EPYC 9755, Intel Xeon).", "r²SCAN+rVV10 force constants by finite differences in our DFT code, 2 runs (6 to 11 atoms): 100 to 285 s each on 8 vCPUs (AMD EPYC, AMD EPYC 9755)."]}